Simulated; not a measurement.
{"formula": "AgPd2AuO4", "space_group": "P2/m", "property": "relaxed structure and formation energy", "method": {"name": "r²SCAN", "program": "dft", "known_error": "On oxides and halides in our tests, it missed measured formation enthalpies by 0.07 eV per atom and volumes by 1% on average. Its competing phases and elements may have used any of our builds. Put on one zero, their energies agreed within 0.13 meV per atom in nine of ten, but about one magnetic run in fifty ended in another state."}, "notes": ["A learned potential took the relaxation's first steps, and DFT finished it. No distortion of lower symmetry was looked for, except any that an order of spins or orbitals brings, so the crystal may be unstable against one.", "The values with spin–orbit coupling rest on a further run, with no atom moved. All the others leave it out.", "The hull is built from a list of measured and predicted phases of these elements, in the same method. Most of those were relaxed by a learned potential and then loosely by DFT, which in a few left the potential's cell as it was.", "In our tests the cohesive energies of 22 transition metals missed by 0.4 eV per atom on average, and a compound carries its elements' errors in proportion.", "A label such as Pd1 counts that element's sites, in the structure's order.", "The formation energy is relative to fcc Ag, fcc Pd (ferromagnetic in r²SCAN, unlike the real metal; the moments lower that metal by about 10 meV per Pd atom), fcc Au and O₂ molecules.", "Our list of phases has no other structure of this formula, so none was compared.", "r²SCAN puts Cu's and Ag's filled d levels too high, so such a compound's gap is typically 0.8 to 1.5 eV too narrow, and can close."], "caution": "Some of these results are doubtful; see the notes after them.", "structure": {"cell": {"a": 6.331, "b": 3.031, "c": 6.332, "beta": 119.63}, "sites": [["Ag", "1a", 0, 0, 0], ["Pd", "1f", 0, 0.5, 0.5], ["Pd", "1g", 0.5, 0, 0.5], ["Au", "1d", 0.5, 0, 0], ["O", "2m", 0.1467, 0, 0.7406], ["O", "2n", 0.2574, 0.5, 0.3986]], "relaxed_in": "r²SCAN", "before_relaxation": {"source": "a calculated one, made by putting other elements into a structure from the Materials Project or the Crystallography Open Database and relaxing it with the learned potential PET-OMat", "space_group": "P2/m", "cell": {"a": 6.384, "b": 3.063, "c": 6.393, "beta": 119.49}, "sites": [["Ag", "1a", 0, 0, 0], ["Pd", "1f", 0, 0.5, 0.5], ["Pd", "1g", 0.5, 0, 0.5], ["Au", "1d", 0.5, 0, 0], ["O", "2m", 0.1465, 0, 0.7441], ["O", "2n", 0.2597, 0.5, 0.3985]]}}, "values": {"formation_energy_eV_per_atom": -0.406, "energy_above_hull_meV_per_atom": 12, "cohesive_energy_eV_per_atom": 3.64, "band_gap_eV": 0.0, "states_at_fermi_level_per_eV_per_atom": 0.07, "unenhanced_sommerfeld_coefficient_mJ_per_K2_per_mol_of_atoms": 0.16, "density_g_per_cm3": 9.15, "volume_Å3_per_atom": 13.2, "magnetic_order": "none", "formation_energy_with_spin_orbit_eV_per_atom": -0.406, "band_gap_with_spin_orbit_eV": 0.0, "states_at_fermi_level_with_spin_orbit_per_eV_per_atom": 0.07, "dimensions_of_bonding": 3, "is_polar": false, "nearest_neighbours_Å": {"Au–O": 2.02, "Pd–O": 2.02, "Ag–O": 2.25}, "neighbours": {"Ag": "6 O (2 at 2.25 and 4 at 2.69 Å, the nearest two 180° apart) and 2 Ag at 3.03 Å", "Pd1": "6 O (4 at 2.02 and 2 at 2.03 Å) [PdO₆ octahedron, angles 83 to 97°]", "Pd2": "4 O at 2.02 Å [PdO₄ square, angles 83 to 97°]", "Au": "2 O at 2.02 Å (180° apart)", "O1": "1 Au at 2.02 Å, 2 Pd at 2.02 Å and 1 Ag at 2.25 Å", "O2": "3 Pd (2 at 2.02 and 1 at 2.03 Å) and 2 Ag at 2.69 Å"}, "shortest_distances_of_other_pairs_Å": {"Pd–Pd": 3.03, "Au–Au": 3.03, "Ag–Au": 3.17, "Pd–Au": 3.17, "Ag–Pd": 3.18}, "lowest_mixture_of_other_formulas": [{"formula": "AgPd3O6", "space_group": "Cmmm", "share_of_atoms": 0.833, "formation_energy_eV_per_atom": -0.489, "structure_is_from": "OQMD"}, {"formula": "AgAu3", "space_group": "Pm-3m", "share_of_atoms": 0.167, "formation_energy_eV_per_atom": -0.06, "structure_is_from": "the Materials Project"}], "energy_above_that_mixture_meV_per_atom": 12}, "notes_on_the_results": {"notes": ["The states at the Fermi level are averaged over about 0.1 eV. Its bands overlap so little that this average may be what gives it most of them, so they and the Sommerfeld coefficient are only rough.", "Through its 6 O, Ag shares edges with 2 Ag and 6 Pd, and corners with 4 Pd. Through its 6 O, Pd1 shares edges with 4 Ag and 2 Pd, and corners with 4 Pd (Pd–O–Pd 120°). Through its 4 O, Pd2 shares edges with 2 Ag and 2 Pd, and corners with 4 Ag and 4 Pd (Pd–O–Pd 120°). That count leaves out Au.", "No lower state came from starting with parallel or opposed spins.", "Any gap is under 0.05 eV, as the valence and conduction bands touch or nearly do.", "With spin–orbit coupling it has no gap, as the valence and conduction bands overlap by at least 0.05 eV. Without it there is none, as they touch."]}, "run_times": {"relaxation_and_ground_state": ["r²SCAN single point, 11 runs (8 atoms): from 8 s (168 k-points, light settings) to 13 s (96 k-points, spin-polarised) on 4 vCPUs (AMD EPYC), summing to 1.9 min.", "r²SCAN single point (8 atoms, 768 k-points): 7 s on 16 vCPUs (AMD EPYC).", "r²SCAN relaxation (8 atoms, 360 k-points, 5 steps): 12 s on 16 vCPUs (AMD EPYC).", "r²SCAN single point with band energies, 3 runs (8 atoms, 420 k-points): from 10 s (bands at 542 k-points) to 16 s (bands at 963 k-points) on 16 vCPUs (AMD EPYC), summing to 41 s.", "r²SCAN single point with band energies, 2 runs (8 atoms, 420 k-points): 15 s (bands at 15 k-points) and 22 s (bands at 30 k-points) on 4 vCPUs (AMD EPYC).", "r²SCAN single point with density of states (8 atoms, 216 k-points, 1,728-point k-mesh for the density of states): 12 s on 16 vCPUs (AMD EPYC).", "r²SCAN+SOC single point with density of states (8 atoms, 216 k-points, 1,728-point k-mesh for the density of states): 35 s on 16 vCPUs (AMD EPYC).", "r²SCAN+SOC single point with band energies (8 atoms, 216 k-points, bands at 13 k-points): 10 s on 16 vCPUs (AMD EPYC).", "Together these used 41 vCPU-minutes."]}}